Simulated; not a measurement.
{"formula": "Ti3Co5B2", "space_group": "P4/mbm", "property": "relaxed structure and formation energy", "method": {"name": "r²SCAN", "program": "dft", "known_error": "On magnetic metals in our tests, it missed measured formation enthalpies by 0.08 eV per atom and volumes by 2% on average. Its competing phases and elements may have used one too. Put on one zero, their energies agreed within 0.13 meV per atom in nine of ten, but about one magnetic run in fifty ended in another state."}, "notes": ["A learned potential took the relaxation's first steps, and DFT finished it. No distortion of lower symmetry was looked for, except any that an order of spins or orbitals brings, so the crystal may be unstable against one.", "The hull is built from a list of measured and predicted phases of these elements, in the same method. Most of those were relaxed by a learned potential and then loosely by DFT, which in a few left the potential's cell as it was.", "In our tests the cohesive energies of 22 transition metals missed by 0.4 eV per atom on average, and a compound carries its elements' errors in proportion.", "The states at the Fermi level are averaged over about 0.1 eV.", "A label such as Ti1 counts that element's sites, in the structure's order.", "The formation energy is relative to ω-Ti (lower in r²SCAN than its usual form), ferromagnetic fcc Co (lower in r²SCAN than its usual form) and α-rhombohedral B.", "Our list of phases has no other structure of this formula, so none was compared.", "r²SCAN puts the magnetic metals Cr, Fe and Co too low in energy beside many of their compounds, so one that has been made can seem unstable, most of all where that element is among its competing phases. In our tests, the formation energies of CoSb, Co₂P, Zr₂Co, HfCo₂, FeGe, FeSi and Cr₃Si lay about 0.1 to 0.2 eV per atom above measured ones, but those of Pt's alloys with Cr or Fe (CrPt₃, FePt, FePt₃ and Fe₃Pt) lay about as far below.", "r²SCAN can give a metal moments that are too large, or that the real one lacks, and can choose the wrong order."], "caution": "Some of these results are doubtful; see the notes after them.", "values": {"formation_energy_eV_per_atom": -0.483, "energy_above_hull_meV_per_atom": 15, "cohesive_energy_eV_per_atom": 5.49, "band_gap_eV": 0.0, "states_at_fermi_level_per_eV_per_atom": 0.37, "unenhanced_sommerfeld_coefficient_mJ_per_K2_per_mol_of_atoms": 0.88, "density_g_per_cm3": 7.06, "volume_Å3_per_atom": 10.82, "magnetic_order": "antiferromagnetic", "kind_of_order_is_decided_in_this_method": true, "net_moment_μB_per_formula_unit": 0.0, "dimensions_of_bonding": 3, "is_polar": false, "nearest_neighbours_Å": {"Co–B": 2.05, "Ti–B": 2.47, "Ti–Co": 2.47}, "neighbours": {"Ti1": "8 Co at 2.47 Å and 6 Ti (2 at 2.94 and 4 at 3.17 Å)", "Ti2": "3 B (1 at 2.47 and 2 at 2.58 Å), 10 Co (2 at 2.58, 4 at 2.67 and 4 at 2.71 Å) and 4 Ti (2 at 2.94 and 2 at 3.17 Å)", "Co1": "4 B at 2.08 Å, 4 Co at 2.47 Å and 4 Ti at 2.58 Å", "Co2": "2 B at 2.05 Å (92° apart), 6 Ti (2 at 2.47, 2 at 2.67 and 2 at 2.71 Å) and 4 Co (1 at 2.47, 1 at 2.56 and 2 at 2.80 Å)", "B": "6 Co (4 at 2.05 and 2 at 2.08 Å) and 3 Ti (1 at 2.47 and 2 at 2.58 Å)"}, "lowest_mixture_of_other_formulas": [{"formula": "TiCo", "space_group": "Pm-3m", "share_of_atoms": 0.4, "formation_energy_eV_per_atom": -0.408, "structure_is_from": "the Materials Project"}, {"formula": "TiB2", "space_group": "P6/mmm", "share_of_atoms": 0.3, "formation_energy_eV_per_atom": -1.115, "structure_is_from": "the Materials Project"}, {"formula": "Co", "share_of_atoms": 0.3}], "energy_above_that_mixture_meV_per_atom": 15}, "measured": ["Measured at an unlisted temperature: a = 8.489 Å and c = 3.038 Å (Zhurnal Strukturnoi Khimii 12, 458, 1971; COD 1510633). The relaxed volume is 1.1% smaller. In the measured cell, the relaxed fractional coordinates put every atom within 0.08 Å of its measured place.", "Measured: volume 10.95 Å³/atom (diffraction)."], "structure": {"cell": {"a": 8.576, "c": 2.943}, "sites": [["Ti", "2a", 0, 0, 0], ["Ti", "4g", 0.1749, 0.6749, 0], ["Co", "2c", 0, 0.5, 0.5], ["Co", "8j", 0.0692, 0.2201, 0.5], ["B", "4g", 0.3784, 0.8784, 0]], "relaxed_in": "r²SCAN", "before_relaxation": {"source": "a measured one from the Crystallography Open Database", "space_group": "P4/mbm", "cell": {"a": 8.489, "c": 3.038}, "sites": [["Ti", "2a", 0, 0, 0], ["Ti", "4g", 0.173, 0.673, 0], ["Co", "2c", 0, 0.5, 0.5], ["Co", "8j", 0.068, 0.222, 0.5], ["B", "4g", 0.385, 0.885, 0]]}}, "notes_on_the_results": {"notes": ["In its magnetic order, a distortion strains the crystal by up to 1.0% and shifts atoms by up to 0.02 Å, which is averaged out in the structure that is given."]}, "run_times": {"relaxation_and_ground_state": ["r²SCAN single point, 3 runs (20 atoms): from 18 s (224 k-points, light settings) to 32 s (40 k-points, spin-polarised) on 4 vCPUs (AMD EPYC), summing to 72 s.", "r²SCAN single point, 19 runs (spin-polarised): from 13 s (20 atoms, 224 k-points, light settings) to 2.6 min (40 atoms, 192 k-points) on 16 vCPUs (AMD EPYC), summing to 15 min.", "r²SCAN relaxation, 9 runs: from 15 s (20 atoms, 162 k-points, 7 steps) to 2.9 min (40 atoms, 192 k-points, spin-polarised, 4 steps) on 16 vCPUs (AMD EPYC), summing to 13 min.", "r²SCAN single point, 4 runs (40 atoms, spin-polarised, light settings): from 37 s (128 k-points) to 71 s (160 k-points) on 16 vCPUs (AMD EPYC), summing to 3.6 min.", "r²SCAN relaxation, 2 runs (spin-polarised): 2.5 min (20 atoms, 162 k-points, 6 steps) and 9.2 min (40 atoms, 90 k-points, 7 steps) on 16 vCPUs (AMD EPYC).", "r²SCAN single point with band energies (40 atoms, 192 k-points, bands at 120 k-points, spin-polarised): 3.4 min on 16 vCPUs (AMD EPYC).", "Together these used 12 vCPU-hours."]}}